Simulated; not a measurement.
{"title": "The residual resistivity of TiSi (FeB type) with F on sites of Si, 6.2 for each 100 of all its sites, which is 12% of its Si sites", "composition, at.%": {"Ti": 50.0, "Si": 43.8, "F": 6.2}, "the perfect crystal": "TiSi (FeB type), Pnma (62)", "series": ["The residual resistivity of TiSi (FeB type) with F on sites of Si", "The residual resistivity of TiSi (FeB type) with defects, about 6 for each 100 of all the crystal's sites", "The residual resistivity of silicides with F on sites of Si, about 6 for each 100 of all the crystal's sites"], "method": "The Kubo–Greenwood formula, summed by our own script on the levels and velocities of plane-wave PAW DFT in VASP 6.6.1, in r²SCAN, PBEsol and LDA, all on structures that PBEsol relaxed at 520 eV on 2×2×2 k-points. Each method has one self-consistent run on each cell, on 8 other inequivalent k-points, at 400 eV, with a Gaussian smearing of 0.1 eV and the PBE PAW datasets F, Si and Ti_pv. The runs have no spin, and no moments were tried. A periodic cell conducts perfectly by itself, so each one's conductivity, as a mean over directions, was summed with an added scattering rate η of 0.1 to 0.5 eV (a Lorentzian's half width), and fitted to 1/(ρ + aη) + cη. The result is the cells' mean ρ, and the extrapolation is our own. The atoms are at rest, so it leaves out phonons, as well as grain boundaries, surfaces, spin–orbit coupling and localisation beyond the cell.", "structures found by": "Three supercells of different shapes each had 96 Ti and 96 Si sites. In each, 12 random Si atoms were replaced by F. Each cell was shaken and relaxed on the learned potential PET-MAD, and PBEsol then relaxed its atoms and its cell. The disorder is frozen in, and wasn't annealed. We didn't calculate whether the crystal would hold so much, or would hold it in this form, so a real film may instead have other defects, clusters or a second phase.", "our tests": "We compared about 680 of our results with about 3 defects for each 100 sites, in PBEsol, with the dilute limit by another method and program, which they needn't match exactly. In hosts with ample carriers, about 530 defects with no spin gave a median of 0.99 times that limit, with four fifths between 0.78 and 1.22 times, and all between 0.3 and 2.5. Another 70 weak scatterers, whose limit is under 5 µΩ·cm, gave 0.8 to 2.3 times, and 34 that were run with spin 0.2 to 1.9. In semimetals and other hosts with few carriers, 46 gave 0.1 to 3.3 times. That leaves out the cases that we call unresolved and ten whose guests lay in another place, and no larger amount was compared. The functionals share these errors, so their spread is no bound on them.", "lab check": "This method narrowly passed its lab check on crystals. r²SCAN (or PBEsol, for three with moments) was off by a factor of 1.32 on average, where our limit for passing is 1.35, against the measured residual resistivities of 21 crystals with 2 to 26% of vacancies or solutes. It gave 0.6 to 1.3 times the measured value, but 3.5 times for one nitride whose perfect crystal is unstable. It put in the right order all ten pairs that differ only in amount, and whose measured values differ by over 20%. None had interstitials or exchanged atoms, and none was of NiAl, TiN, Ru, Mo, Rh or Ir.", "doubts": ["The perfect crystal should give zero, but gives 36 µΩ·cm in r²SCAN, 36 µΩ·cm in PBEsol and 36 µΩ·cm in LDA, as the fit can take low transitions between a crystal's own bands for scattering. This value may be too high by about as much.", "Some of these results are doubtful; see the notes after them."], "results": {"r²SCAN": {"the residual resistivity, in µΩ·cm": 196, "the same from each cell alone, µΩ·cm": [189, 202, 198], "the same from η of 0.2 to 0.6 eV, µΩ·cm": 200, "the same for the perfect crystal, which should give zero, µΩ·cm": 35.6, "states at the Fermi level, per eV and atom": 0.44, "the perfect crystal's states there": 0.24}, "PBEsol": {"the residual resistivity, in µΩ·cm": 197, "the same from each cell alone, µΩ·cm": [188, 204, 199], "the same from η of 0.2 to 0.6 eV, µΩ·cm": 200, "the same for the perfect crystal, which should give zero, µΩ·cm": 35.9, "states at the Fermi level, per eV and atom": 0.48, "the perfect crystal's states there": 0.27}, "LDA": {"the residual resistivity, in µΩ·cm": 197, "the same from each cell alone, µΩ·cm": [188, 204, 198], "the same from η of 0.2 to 0.6 eV, µΩ·cm": 200, "the same for the perfect crystal, which should give zero, µΩ·cm": 36.3, "states at the Fermi level, per eV and atom": 0.48, "the perfect crystal's states there": 0.28}}, "the methods' range, as % of their mean": 1, "the resistivity over the number of defects for each 100 of all the sites, µΩ·cm": {"r²SCAN": 31, "PBEsol": 32, "LDA": 32}, "the relaxed cells, in PBEsol": {"density, g/cm³": 4.29, "the perfect crystal's density, g/cm³": 4.34, "swelling over the perfect crystal with as many sites, % by volume (unsure by 0.5 points or more)": -0.3, "the largest principal strain of any cell against the perfect crystal, at equal volumes, % (unsure by up to 2 points)": 0.9, "rms move of the atoms from their sites, Å": 0.24, "shortest and typical distance from an atom of the first element to the nearest of the second, Å": {"F–F": [2.37, 3.22], "F–Si": [2.71, 2.89], "F–Ti": [1.94, 1.98], "Si–Si": [2.34, 2.38], "Si–Ti": [2.45, 2.53], "Ti–Ti": [2.9, 3.12]}}, "the first cell": {"vectors, Å": [[-12.888, 0.009, -0.049], [0.009, -14.407, -0.03], [0.056, 0.031, 14.971]], "atoms, Å": [["F", -3.33, -8.09, 6.53], ["F", -2.22, -9.86, 13.54], ["F", -0.36, -5.14, 1.29], ["F", -0.41, -5.21, 6.24], ["F", -5.98, -6.5, 13.92], ["F", -0.33, -11.62, 0.88], ["F", -6.05, -13.27, 13.9], ["F", -12.77, -9.97, 14.05], ["F", -12.58, -5.76, 3.75], ["F", -6.64, -4.45, 5.85], ["F", -12.47, -5.74, 8.65], ["F", -9.9, -11.66, 6.44], ["Si", -2.94, -9.82, 4.27], ["Si", -3.39, -8.25, 0.63], ["Si", -0.21, -8.14, 1.83], ["Si", -6.11, -9.89, 3.16], ["Si", -2.94, -9.87, 9.19], ["Si", -0.19, -8.08, 6.76], ["Si", -6.15, -9.87, 8.14], ["Si", -3.5, -8.06, 10.72], ["Si", -0.16, -8.12, 11.72], ["Si", -6.06, -9.87, 13.1], ["Si", -2.91, -6.35, 4.24], ["Si", -3.44, -4.49, 0.71], ["Si", -6.11, -6.29, 3.19], ["Si", -2.83, -6.27, 9.2], ["Si", -3.45, -4.5, 5.7], ["Si", -6.2, -6.17, 8.1], ["Si", -2.84, -6.32, 14.23], ["Si", -3.46, -4.48, 10.67], ["Si", -0.25, -4.47, 11.78], ["Si", -2.94, -2.66, 4.27], ["Si", -3.49, -0.9, 0.72], ["Si", -0.27, -0.83, 1.78], ["Si", -6.13, -2.7, 3.15], ["Si", -2.9, -2.67, 9.24], ["Si", -3.52, -0.87, 5.71], ["Si", -0.28, -0.86, 6.75], ["Si", -6.16, -2.76, 8.13], ["Si", -2.82, -2.68, 14.24], ["Si", -3.5, -0.88, 10.68], ["Si", -0.27, -0.87, 11.76], ["Si", -6.12, -2.68, 13.14], ["Si", -2.91, -13.48, 4.22], ["Si", -3.47, -11.6, 0.57], ["Si", -6.11, -13.5, 3.18], ["Si", -2.93, -13.48, 9.21], ["Si", -3.49, -11.66, 5.66], ["Si", -0.26, -11.69, 6.73], ["Si", -6.15, -13.49, 8.14], ["Si", -2.92, -13.49, 14.2], ["Si", -3.51, -11.68, 10.68], ["Si", -0.22, -11.65, 11.67], ["Si", -9.32, -9.97, 4.22], ["Si", -9.89, -8.11, 0.64], ["Si", -6.71, -8.09, 1.73], ["Si", -12.55, -9.99, 3.16], ["Si", -9.33, -9.88, 9.2], ["Si", -9.89, -8.15, 5.62], ["Si", -6.68, -8.03, 6.7], ["Si", -12.59, -9.87, 8.12], ["Si", -9.32, -9.87, 14.17], ["Si", -9.94, -8.06, 10.62], ["Si", -6.69, -8.01, 11.68], ["Si", -9.4, -6.32, 4.2], ["Si", -10.02, -4.5, 0.72], ["Si", -6.7, -4.51, 1.68], ["Si", -9.36, -6.27, 9.19], ["Si", -9.98, -4.47, 5.7], ["Si", -9.31, -6.26, 14.17], ["Si", -9.93, -4.45, 10.67], ["Si", -6.65, -4.56, 11.78], ["Si", -12.56, -6.32, 13.12], ["Si", -9.4, -2.68, 4.2], ["Si", -9.94, -0.86, 0.68], ["Si", -6.7, -0.89, 1.72], ["Si", -12.65, -2.7, 3.1], ["Si", -9.36, -2.67, 9.2], ["Si", -9.92, -0.84, 5.67], ["Si", -6.7, -0.91, 6.73], ["Si", -12.63, -2.7, 8.05], ["Si", -9.34, -2.66, 14.21], ["Si", -9.93, -0.88, 10.67], ["Si", -6.66, -0.81, 11.77], ["Si", -12.59, -2.66, 13.17], ["Si", -9.35, -13.44, 4.23], ["Si", -9.88, -11.71, 0.66], ["Si", -6.7, -11.69, 1.72], ["Si", -12.62, -13.39, 3.1], ["Si", -9.35, -13.49, 9.19], ["Si", -6.69, -11.68, 6.68], ["Si", -12.59, -13.48, 8.13], ["Si", -9.3, -13.46, 14.13], ["Si", -9.92, -11.68, 10.66], ["Si", -6.71, -11.71, 11.68], ["Si", -12.57, -13.43, 13.1], ["Ti", -2.0, -9.99, 1.91], ["Ti", -4.31, -8.09, 3.05], ["Ti", -1.05, -8.15, 4.28], ["Ti", -5.32, -9.89, 0.56], ["Ti", -2.09, -9.83, 6.78], ["Ti", -4.4, -8.02, 8.19], ["Ti", -1.1, -8.11, 9.31], ["Ti", -5.3, -9.87, 5.57], ["Ti", -1.96, -9.87, 11.62], ["Ti", -4.49, -7.89, 13.13], ["Ti", -1.02, -8.2, 14.29], ["Ti", -5.3, -9.87, 10.56], ["Ti", -2.02, -6.34, 1.78], ["Ti", -4.28, -4.49, 3.09], ["Ti", -1.14, -4.42, 4.42], ["Ti", -5.16, -6.35, 0.72], ["Ti", -2.11, -6.36, 6.73], ["Ti", -4.26, -4.49, 8.1], ["Ti", -1.03, -4.45, 9.39], ["Ti", -5.37, -6.12, 5.59], ["Ti", -2.04, -6.29, 11.81], ["Ti", -4.25, -4.44, 13.09], ["Ti", -1.04, -4.54, 14.36], ["Ti", -5.29, -6.26, 10.51], ["Ti", -2.1, -2.62, 1.88], ["Ti", -4.33, -0.89, 3.12], ["Ti", -1.11, -0.87, 4.35], ["Ti", -5.29, -2.7, 0.57], ["Ti", -2.11, -2.63, 6.83], ["Ti", -4.35, -0.91, 8.11], ["Ti", -1.1, -0.87, 9.34], ["Ti", -5.33, -2.78, 5.6], ["Ti", -2.06, -2.67, 11.81], ["Ti", -4.27, -0.95, 13.09], ["Ti", -1.08, -0.83, 14.35], ["Ti", -5.3, -2.69, 10.58], ["Ti", -2.09, -13.46, 1.8], ["Ti", -4.28, -11.69, 3.05], ["Ti", -1.11, -11.68, 4.36], ["Ti", -5.22, -13.47, 0.69], ["Ti", -2.09, -13.47, 6.8], ["Ti", -4.34, -11.68, 8.08], ["Ti", -1.14, -11.68, 9.28], ["Ti", -5.28, -13.49, 5.58], ["Ti", -2.08, -13.47, 11.79], ["Ti", -4.52, -11.89, 13.09], ["Ti", -1.23, -11.63, 14.1], ["Ti", -5.3, -13.48, 10.52], ["Ti", -8.49, -9.89, 1.78], ["Ti", -10.72, -8.19, 3.05], ["Ti", -7.54, -8.09, 4.3], ["Ti", -11.67, -9.96, 0.71], ["Ti", -8.52, -9.93, 6.78], ["Ti", -10.72, -8.13, 8.02], ["Ti", -7.55, -8.06, 9.27], ["Ti", -11.69, -9.91, 5.55], ["Ti", -8.49, -9.86, 11.76], ["Ti", -10.71, -8.05, 13.04], ["Ti", -7.46, -8.05, 14.25], ["Ti", -11.71, -9.88, 10.5], ["Ti", -8.55, -6.29, 1.81], ["Ti", -10.87, -4.5, 3.16], ["Ti", -7.64, -4.5, 4.17], ["Ti", -11.77, -6.38, 0.51], ["Ti", -8.58, -6.32, 6.8], ["Ti", -10.8, -4.48, 8.12], ["Ti", -7.56, -4.46, 9.36], ["Ti", -11.67, -6.36, 5.52], ["Ti", -8.54, -6.27, 11.76], ["Ti", -10.78, -4.47, 13.09], ["Ti", -7.54, -4.46, 14.27], ["Ti", -11.73, -6.22, 10.54], ["Ti", -8.51, -2.69, 1.78], ["Ti", -10.81, -0.85, 3.1], ["Ti", -7.57, -0.9, 4.31], ["Ti", -11.74, -2.61, 0.61], ["Ti", -8.54, -2.66, 6.8], ["Ti", -10.79, -0.87, 8.08], ["Ti", -7.54, -0.9, 9.31], ["Ti", -11.73, -2.59, 5.55], ["Ti", -8.47, -2.68, 11.79], ["Ti", -10.78, -0.85, 13.09], ["Ti", -7.5, -0.85, 14.28], ["Ti", -11.76, -2.65, 10.55], ["Ti", -8.5, -13.51, 1.8], ["Ti", -10.72, -11.71, 3.05], ["Ti", -7.49, -11.7, 4.28], ["Ti", -11.78, -13.39, 0.56], ["Ti", -8.52, -13.44, 6.76], ["Ti", -10.82, -11.67, 8.17], ["Ti", -7.54, -11.68, 9.27], ["Ti", -11.73, -13.49, 5.53], ["Ti", -8.52, -13.49, 11.73], ["Ti", -10.75, -11.66, 13.03], ["Ti", -7.46, -11.68, 14.24], ["Ti", -11.73, -13.48, 10.53]]}, "notes_on_the_results": {"doubts": ["The perfect crystal has few or slow carriers, which so few k-points sample poorly, so with few or weak defects the value may be off severalfold.", "In the relaxation up to 12 of a cell's atoms on sites moved by over 0.6 Å, so many of its defects may have changed their form, and the name says only how they began."]}, "run_times": ["relaxations with the learned potential PET-MAD, and not DFT, 4 runs (192 atoms): 41 to 52 s each on 4 vCPUs (AMD EPYC).", "PBEsol relaxation, in VASP, 6 runs (192 atoms): 1,338 to 8,178 s each on 32 vCPUs (AMD EPYC, Intel Xeon).", "r²SCAN single point with optical matrix elements, in VASP, 6 runs (192 atoms): 2,286 to 3,947 s each on 32 vCPUs (AMD EPYC, Intel Xeon).", "PBEsol single point with optical matrix elements, in VASP, 6 runs (192 atoms): 1,099 to 4,126 s each on 32 vCPUs (AMD EPYC).", "LDA single point with optical matrix elements, in VASP, 6 runs (192 atoms): 1,173 to 2,626 s each on 32 vCPUs (AMD EPYC)."]}